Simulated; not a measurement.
{"formula": "V2Se3", "space_group": "P2_1/m", "property": "surface energy and work function", "of": {"face": "(1 0 -1)", "termination": "Se, with Se at 0.32 Å and VSe at 0.59 Å beneath it as cut"}, "method": {"name": "r²SCAN on a slab", "program": "dft", "known_error": "In our r²SCAN tests on four faces of Fe and Ni, work functions were 0.25 to 1.0 eV too low, and Fe's mean surface energy matched measurement; other magnets' are untested."}, "notes": ["The slab was started in the crystal's magnetic order, and no other was tried at the face.", "The surface stress is rough: in our test on one face of a metal, it went from 0.8 to 1.9 N/m with the mesh and the thickness.", "The moments are sizes, for each element's outermost atoms, however deep those lie. Each is within a sphere whose radius is about 0.4 of its atom's shortest bond, so a change in that bond at the face changes the value by that alone.", "The cut breaks 5.7 V–Se (2.72 Å) bonds per nm², for the two new faces together.", "The slab is bare and stoichiometric. A learned potential (PET-OMat) chose its cut and starting positions, from which r²SCAN relaxed it, with its middle held. A reconstruction may have been missed, and no other thickness was tried.", "The remaining notes are on the crystal's structure and ground state.", "r²SCAN can give a metal moments that are too large, or that the real one lacks, and can choose the wrong order.", "r²SCAN's large moments on V made several metals' volumes over 5% too large in our tests."], "caution": "Some of these results are doubtful; see the notes after them.", "structure": {"cell": {"a": 6.329, "b": 3.648, "c": 8.92, "beta": 103.43}, "sites": [["V", "2e", 0.1126, 0.25, 0.143], ["V", "2e", 0.2931, 0.25, 0.5048], ["Se", "2e", 0.5211, 0.25, 0.3183], ["Se", "2e", 0.7433, 0.25, -0.002], ["Se", "2e", 0.9645, 0.25, 0.6541]], "relaxed_in": "r²SCAN", "starting_structure": "a calculated one from the Open Quantum Materials Database", "slab": {"atoms": 20, "thickness_A": 11.4, "surface_cell": {"a": 3.65, "b": 9.66, "gamma": 90.0}}}, "values": {"surface_energy_J_per_m2": 0.23, "work_function_eV": null, "tensile_surface_stress_averaged_over_directions_N_per_m": 0.8, "outer_atoms_move_out_from_slab_middle_A": {"Se": 0.02}, "moment_within_spheres_of_topmost_atoms_μB": {"V": 1.6}, "their_moment_within_spheres_in_the_crystal_μB": {"V": 1.79}}, "ground_state": {"method": "r²SCAN", "program": "dft", "energy_above_hull_meV_per_atom": 12, "magnetic_order": "ferrimagnetic", "kind_of_order_is_decided_in_this_method": false}, "notes_on_the_results": {"notes": ["The crystal has next to no gap, but the slab has one of 0.37 eV, and its Fermi level is taken at the middle of that. So its levels are unreliable, and aren't given as values.", "The atoms of so soft a crystal can stay where the learned potential left them, with forces under the limit, so the outer atoms' moves are unsure.", "The remaining notes are on the crystal's structure and ground state.", "Another structure of this formula, one built by analogy in space group P-1, lies 8 meV per atom below the crystal.", "Its opposed V moments are equal, as in an antiferromagnet, and it counts as ferrimagnetic only because no symmetry relates their sites.", "The ground state's bands, in r²SCAN, touch or overlap only slightly, and that functional can close a real gap."]}, "run_times": {"this_property": ["The learned potential PET-OMat, first guess at the structure, which DFT may not use (10 atoms): 13 s on 4 vCPUs (AMD EPYC).", "The learned potential PET-OMat, screening and relaxations of candidate slabs (at most 96 atoms, 13 faces): 2.4 min on 16 vCPUs (Intel Xeon).", "r²SCAN relaxation in a fixed cell (20 atoms, 40 k-points, spin-polarised, cell with vacuum, 4 steps): 46 s on 16 vCPUs (AMD EPYC).", "r²SCAN single point, 2 runs (spin-polarised): 43 s (10 atoms, 1,080 k-points) and 50 s (20 atoms, 90 k-points, cell with vacuum) on 16 vCPUs (AMD EPYC).", "r²SCAN single point with band energies (20 atoms, 90 k-points, bands at 21 k-points, spin-polarised, cell with vacuum): 58 s on 16 vCPUs (AMD EPYC).", "Together these used 92 vCPU-minutes."]}}